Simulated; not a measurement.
{"formula": "C32H22O2", "space_group": "P-1", "property": "spin–orbit splittings at the band edges", "method": {"name": "r²SCAN with spin–orbit coupling", "program": "dft", "known_error": "In our tests on 11 semiconductors with no atom heavier than tellurium, r²SCAN's split-off energies were typically 5% under the measured ones (in Carrier and Wei, arXiv:cond-mat/0403409), while its gaps are usually too narrow, and its spin splittings have had only one test against measurement (Sakano et al., arXiv:1205.3005)."}, "notes": ["The bands, and so the gap, were made self-consistent with spin–orbit coupling, with no atom moved.", "The crystal has an inversion, which with time reversal keeps every level twofold, so no band's spins are split.", "Coordinates of k are in the reciprocal axes of the conventional cell."], "caution": "The crystal's structure or ground state is in some doubt; see the notes after the results.", "values": {"r²SCAN_gap_without_the_coupling_eV": 1.4, "r²SCAN_gap_with_the_coupling_eV": 1.4, "valence_top_at": "zone-boundary point k = (0, 0, 0.5)", "conduction_bottom_at": "zone-boundary point k = (0, 0.5, 0.5)", "valence_spin_splitting_meV": 0, "valence_spin_splitting_coefficient_α_eV_Å": 0, "conduction_spin_splitting_meV": 0, "conduction_spin_splitting_coefficient_α_eV_Å": 0}, "structure": {"cell": {"a": 3.858, "b": 9.51, "c": 14.077, "alpha": 79.31, "beta": 87.06, "gamma": 86.11}, "sites": [["C", "2i", 0.0087, 0.1508, 0.485], ["C", "2i", 0.0331, 0.3022, 0.4683], ["C", "2i", 0.1523, 0.9216, 0.4288], ["C", "2i", 0.1645, 0.0726, 0.4137], ["C", "2i", 0.1985, 0.3733, 0.3871], ["C", "2i", 0.227, 0.4201, 0.8509], ["C", "2i", 0.2705, 0.867, 0.2628], ["C", "2i", 0.2965, 0.3715, 0.9476], ["C", "2i", 0.3092, 0.8373, 0.359], ["C", "2i", 0.3466, 0.1505, 0.3324], ["C", "2i", 0.3568, 0.831, 0.0949], ["C", "2i", 0.361, 0.296, 0.3191], ["C", "2i", 0.3629, 0.3427, 0.7819], ["C", "2i", 0.4258, 0.7841, 0.1926], ["C", "2i", 0.4227, 0.7969, 0.9226], ["C", "2i", 0.4953, 0.7538, 0.0253], ["H", "2i", 0.0806, 0.638, 0.4784], ["H", "2i", 0.0612, 0.5164, 0.829], ["H", "2i", 0.1037, 0.9592, 0.2322], ["H", "2i", 0.2137, 0.4888, 0.3758], ["H", "2i", 0.1908, 0.9272, 0.073], ["H", "2i", 0.1947, 0.4294, 1.0035], ["H", "2i", 0.3012, 0.3808, 0.7069], ["H", "2i", 0.4863, 0.0927, 0.2817], ["H", "2i", 0.4213, 0.266, 0.1252], ["H", "2i", 0.5095, 0.3521, 0.258], ["H", "2i", 0.4653, 0.7419, 0.39], ["O", "2i", 0.2109, 0.891, 0.8887]], "relaxed_in": "r²SCAN+rVV10", "starting_structure": "a measured one from the Crystallography Open Database"}, "ground_state": {"method": "r²SCAN+rVV10", "program": "dft", "energy_above_hull_meV_per_atom": 201, "magnetic_order": "none"}, "notes_on_the_results": {"notes": ["Without the coupling, neither edge is a threefold level that lies clear of the other bands, so no split-off energy is given.", "The remaining notes are on the crystal's structure and ground state.", "Its volume ends 6% smaller than in the measured structure from which it began. The calculation leaves out thermal and zero-point expansion.", "In our tests on crystals of molecules, so narrow a gap in r²SCAN+rVV10 was typically 25 to 40% narrower than HSE06's, which may itself be too narrow."]}, "run_times": {"this_property": ["r²SCAN single point, 2 runs (56 atoms): 7 s (20 k-points) and 25 s (80 k-points) on 16 vCPUs (Intel Xeon).", "r²SCAN single point with band energies, 2 runs (56 atoms, 20 k-points): 7 s (bands at 45 k-points) and 12 s (bands at 112 k-points) on 16 vCPUs (AMD EPYC).", "r²SCAN+SOC single point with band energies (56 atoms, 20 k-points, with a search for the band edges over many further k-points): 25 s on 16 vCPUs (Intel Xeon).", "Together these used 20 vCPU-minutes."]}}